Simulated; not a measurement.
{"formula": "RbTlGa2Cl8", "space_group": "R-3", "property": "orbital make-up of the electronic states", "method": {"name": "r²SCAN+rVV10, with Löwdin's projections of the states", "program": "our DFT code", "known_error": "In our tests on 61 crystals, our DFT code and VASP agreed within 0.05 eV on a centre and 1 point on a share nine times in ten, but another choice of orbitals often changes a share by 10 to 60% of itself, and typically moves a centre by 0.1 eV, or by 0.3 for an early metal's d and 0.7 for a metal's p."}, "notes": ["Our DFT code projects the states on free atoms' orbitals, made orthogonal by Löwdin's method, and our own script averages over energy, so counts and shares are approximate.", "A shell's centre is the mean energy of the middle 80% of its filled states, over all its element's atoms, and its marks are the means around their 10% and 90% points. Its count includes its share of the bonds, so a formally empty shell has one too.", "Energies are from the valence-band top, and states are counted down to −17 eV. A shell may have gaps between its marks, so its centre is a mean and needn't be a level. Weight in a distant band can pull a mark far out, and the centre too.", "The shares of the highest filled and the lowest empty state are means over any states that are degenerate with them. Those within 0.3 eV can differ, since a flatter band nearby can outweigh that state.", "The rest of the states lies in shells that aren't named, such as most elements' outer s, or in no orbital, as between the atoms. Most metals' empty p shells aren't projected on, so their neighbours' counts and shares take in part of that weight.", "These states are calculated without spin–orbit coupling, which would split Rb 4p and Tl 6p.", "The remaining notes are on the crystal's structure and ground state.", "Without spin–orbit coupling, the gap in r²SCAN+rVV10 of a halide of Tl or Pb is typically about 10% too narrow."], "values": {"filled_shells": {"Rb 4p": {"electrons_per_atom": 6.0, "centre_eV": -8.57, "lower_mark_eV": -8.6, "upper_mark_eV": -8.5}, "Tl 6s": {"electrons_per_atom": 2.0, "centre_eV": -2.32, "lower_mark_eV": -3.5, "upper_mark_eV": -0.1}, "Tl 6p": {"electrons_per_atom": 0.6, "centre_eV": null, "lower_mark_eV": null, "upper_mark_eV": -0.9}, "Ga 4s": {"electrons_per_atom": 0.8, "centre_eV": -7.59, "lower_mark_eV": -14.4, "upper_mark_eV": -5.0}, "Ga 4p": {"electrons_per_atom": 1.5, "centre_eV": null, "lower_mark_eV": null, "upper_mark_eV": -2.1}, "Cl 3p": {"electrons_per_atom": 5.4, "centre_eV": -1.33, "lower_mark_eV": -3.4, "upper_mark_eV": -0.3}}, "shares_within_0.3_eV_of_the_valence_band_top_percent": {"Cl 3p": 86, "Tl 6s": 13, "the rest": 1}, "shares_within_0.3_eV_of_the_conduction_band_bottom_percent": {"Ga 4s": 37, "Cl 3p": 26, "Tl 6p": 8, "Ga 4p": 1, "the rest": 28}, "shares_of_the_highest_filled_state_percent": {"Cl 3p": 77, "Tl 6s": 23, "the rest": 1}, "shares_of_the_lowest_empty_state_percent": {"Ga 4s": 38, "Cl 3p": 24, "Tl 6s": 1, "the rest": 37}}, "structure": {"cell": {"a": 6.78, "c": 26.29}, "sites": [["Rb", "3a", 0, 0, 0], ["Tl", "3b", 0, 0, 0.5], ["Ga", "6c", 0, 0, 0.2374], ["Cl", "6c", 0, 0, 0.1548], ["Cl", "18f", -0.0043, 0.4242, 0.9332]], "relaxed_in": "r²SCAN+rVV10", "starting_structure": "a calculated one from the Alexandria database"}, "ground_state": {"method": "r²SCAN+rVV10", "program": "our DFT code", "energy_above_hull_meV_per_atom": 5, "magnetic_order": "none"}, "notes_on_the_results": {"notes": ["Part of Tl 6p lies far down, among the s bands, which pull its lower mark down to −14.4 eV, and can pull its centre too, which comes out at −3.97 eV, so neither is given as a value.", "Part of Ga 4p lies far down, among the s bands, which pull its lower mark down to −14.4 eV, and can pull its centre too, which comes out at −6.70 eV, so neither is given as a value.", "The highest energy at which Rb 4p holds most of the states is −8.53 eV, and the next band begins 3.25 eV above that."]}, "run_times": {"this_property": ["Our DFT code, r²SCAN+rVV10 single point with density of states (12 atoms, 5×5×5 k-mesh, 10×10×10 k-mesh for the density of states): 41 s on 16 vCPUs (Intel Xeon)."]}}